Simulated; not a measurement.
{"formula": "Ra2TeSe2", "space_group": "I4/mmm", "property": "relaxed structure and formation energy", "method": {"name": "r²SCAN+rVV10", "program": "dft", "known_error": "On compounds with a large volume per atom in our tests, it missed measured formation enthalpies by 0.06 eV per atom and volumes by 1.7% on average."}, "notes": ["A learned potential took the relaxation's first steps, and DFT finished it. No distortion of lower symmetry was looked for, except any that an order of spins or orbitals brings, so the crystal may be unstable against one.", "The values with spin–orbit coupling rest on a further run, with no atom moved. All the others leave it out.", "The hull is built from a list of measured and predicted phases of these elements, in the same method. Most of those were relaxed by a learned potential and then loosely by DFT, which in a few left the potential's cell as it was.", "The formation energy is relative to bcc Ra, trigonal Te and trigonal Se.", "Our list of phases has no other structure of this formula, so none was compared.", "Nearly all the compounds of Ra from which the hull is built are copies of like elements' compounds, so a missing competing phase is likelier than usual.", "Radium has no stable isotope, so this crystal is radioactive.", "The gap in r²SCAN+rVV10 is typically 20 to 30% too narrow, by our tests.", "With spin–orbit coupling a gap in r²SCAN+rVV10 is usually too narrow, so it needn't be nearer the real one than the gap without."], "structure": {"cell": {"a": 4.655, "c": 16.801}, "sites": [["Ra", "4e", 0, 0, 0.3683], ["Te", "2a", 0, 0, 0], ["Se", "4e", 0, 0, 0.1701]], "relaxed_in": "r²SCAN+rVV10", "before_relaxation": {"source": "a guess, made by putting other elements into another crystal's structure, with its cell estimated from like compounds, by learned potentials and a fit to DFT's volumes", "space_group": "I4/mmm", "cell": {"a": 4.783, "c": 17.175}, "sites": [["Ra", "4e", 0, 0, 0.3633], ["Te", "2a", 0, 0, 0], ["Se", "4e", 0, 0, 0.1676]]}}, "values": {"formation_energy_eV_per_atom": -1.798, "energy_above_hull_meV_per_atom": 3, "cohesive_energy_eV_per_atom": 4.05, "band_gap_eV": 1.61, "gap_is_direct": false, "least_direct_gap_eV": 2.12, "density_g_per_cm3": 6.73, "volume_Å3_per_atom": 36.41, "magnetic_order": "none", "formation_energy_with_spin_orbit_eV_per_atom": -1.796, "band_gap_with_spin_orbit_eV": 1.47, "least_direct_gap_with_spin_orbit_eV": 1.95, "dimensions_of_bonding": 3, "is_polar": false, "nearest_neighbours_Å": {"Te–Se": 2.86, "Ra–Se": 3.33}, "neighbours": {"Ra": "5 Se (1 at 3.33 and 4 at 3.35 Å) and 4 Te at 3.97 Å", "Te": "2 Se at 2.86 Å (180° apart) and 8 Ra at 3.97 Å", "Se": "1 Te at 2.86 Å and 5 Ra (1 at 3.33 and 4 at 3.35 Å)"}, "lowest_mixture_of_other_formulas": [{"formula": "RaSe", "space_group": "Fm-3m", "share_of_atoms": 0.8, "formation_energy_eV_per_atom": -2.251, "structure_is_by_analogy": true}, {"formula": "Te", "share_of_atoms": 0.2}], "energy_above_that_mixture_meV_per_atom": 3}, "notes_on_the_results": {"notes": ["Through its 5 Se, Ra shares edges with 8 Ra, and corners with 4 Ra (Ra–Se–Ra 158°). That count leaves out Te.", "The relaxed crystal is itself among the listed phases, one built by analogy with a form of Ba₂TeSe₂.", "No moments survive from a start with parallel spins.", "The band gap is indirect, from a point near k = (0.4, 0, 0) to the zone-boundary point k = (0, 0, 1). The least direct gap lies at a point near k = (0, 0, 0.83). Here k is in the reciprocal axes of the conventional cell."]}, "run_times": {"relaxation_and_ground_state": ["The learned potential PET-MAD, first guess at the structure, which DFT may not use (5 atoms): 11 s on 4 vCPUs (AMD EPYC).", "r²SCAN+rVV10 single point, 2 runs (5 atoms): 7 s (36 k-points) and 40 s (75 k-points, spin-polarised) on 4 vCPUs.", "r²SCAN+rVV10 relaxation, 2 runs (5 atoms): 21 s (243 k-points, 3 steps) and 1.8 min (75 k-points, 8 steps) on 4 vCPUs.", "r²SCAN+rVV10 single point with band energies, 3 runs (5 atoms, 75 k-points): from 8 s (bands at 26 k-points) to 11 s (bands at 56 k-points) on 4 vCPUs (AMD EPYC), summing to 27 s.", "r²SCAN+rVV10+SOC single point with band energies (5 atoms, 36 k-points, bands at 10 k-points): 31 s on 4 vCPUs (AMD EPYC).", "r²SCAN+rVV10+SOC single point with band energies (5 atoms, 36 k-points, with a search for the band edges over many further k-points): 59 s on 16 vCPUs (Intel Xeon).", "Together these used 32 vCPU-minutes."]}}